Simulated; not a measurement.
{"formula": "Zn2MnSbO6", "space_group": "P2_1/m", "property": "refractive index and optical absorption", "method": {"name": "r²SCAN+U by independent particles, moved to HSE06's gap, without excitons, local fields, phonons or spin–orbit coupling", "program": "dft", "known_error": "We have no test on magnets, and in our tests on 54 other crystals with direct gaps over 1.2 eV, it missed the refractive index measured below the gap by 3% on average."}, "notes": ["The onsets share the error of HSE06's gap. In our tests on 44 magnetic insulators of 3d metals, HSE06 missed the measured gap, mostly an edge of absorption, by 0.7 eV on average, and was usually too wide.", "The remaining notes are on the crystal's structure and ground state.", "In our tests on oxides, the gap in r²SCAN with a U missed measured ones by 0.5 eV on average, and was about as often too wide as too narrow.", "r²SCAN+U can choose the wrong magnetic order, or give one to a crystal that really has none."], "caution": "Some of these results are doubtful; see the notes after them.", "structure": {"cell": {"a": 5.25, "b": 7.557, "c": 5.279, "beta": 93.97}, "sites": [["Zn", "2e", 0.0156, 0.25, 0.5403], ["Zn", "2e", 0.5545, 0.25, 0.0217], ["Mn", "2a", 0, 0, 0], ["Sb", "2d", 0.5, 0, 0.5], ["O", "2e", 0.4123, 0.25, 0.6286], ["O", "2e", 0.9196, 0.25, 0.8988], ["O", "4f", 0.1931, 0.5714, 0.6547], ["O", "4f", 0.3219, 0.0634, 0.169]], "relaxed_in": "r²SCAN+U (U = 1.7 eV on Mn)", "starting_structure": "a calculated one from the Alexandria database"}, "values": {"refractive_index_at_long_wavelengths": 2.12, "electronic_permittivity": 4.49, "refractive_index_at_589_nm": 2.2, "refractive_index_at_589_nm_by_polarisation": {"at 17° from c": 2.08, "along b": 2.25, "at 21° from a": 2.27}, "birefringence_at_long_wavelengths": 0.152, "birefringence_at_589_nm": 0.191, "abbe_number": null, "onset_of_direct_absorption_at_1_per_μm_eV": 2.93, "onset_above_band_gap_eV": 0.65, "onset_of_direct_absorption_at_10_per_μm_eV": 3.8, "direct_absorption_at_589_nm_per_μm": 0, "efficiency_of_an_ideal_solar_cell_0.5_μm_thick_by_direct_absorption_percent": 4.5}, "ground_state": {"method": "r²SCAN+U", "program": "dft", "energy_above_hull_meV_per_atom": 85, "magnetic_order": "antiferromagnetic"}, "notes_on_the_results": {"notes": ["Every transition is moved up by 1.38 eV, which makes the least direct gap 2.44 eV, as in HSE06. The band gap in HSE06 is 2.29 eV, and without phonons nothing is absorbed between the two.", "The transition across r²SCAN+U's least direct gap is forbidden or nearly so: its Kane energy 2|p|²/m is under 0.01 eV. No transition at that point up to 3.0 eV higher has a mean Kane energy of 1 eV.", "Direct absorption that is under 1 per μm, but can still matter in a thick piece, begins at the least direct gap of 2.44 eV.", "Some polarisation reaches 1 per μm at 2.92 eV, and at 3.46 eV all of them do, a spread of 0.54 eV. The first polarisation lies at 12° from a and the last at 17° from c, 58° apart.", "Up to 9 eV, the mean ε₂, smoothed by 0.1 eV, has peaks of 2.7 at 4.7 eV and 4.1 at 6.6 eV.", "The mean index rises by 0.0769 from 656 to 486 nm, for an Abbe number of 15.6, which doesn't count, since the crystal absorbs at or near those wavelengths.", "Sunlight (AM1.5G) offers 9.1 mA/cm² above the band gap of 2.29 eV, of which a film 500 nm thick on a mirror, with no reflection at its front, absorbs 2.5 by direct transitions. With only the radiative loss of a perfect absorber with that gap, a film's efficiency would be 4.5%. That is as uncertain as the absorption near the edge.", "The shift exceeds the gap that it corrects, so the strength of the absorption near the edge is uncertain. Where that absorption is strong, the index is uncertain too, even at long wavelengths. In a magnet one shift for all transitions is crude, and those within an ion's own shell, which colour many such crystals, are missing. If p, d or f levels of Sb form a band edge, spin–orbit coupling mixes them, which can brighten a weak or forbidden transition, though not one that parity forbids, and can shrink the spread between polarisations."]}, "run_times": {"this_property": ["HSE06 single point with band energies (40 atoms, 16 k-points, bands at 4 k-points, spin-polarised): 56 s on 16 vCPUs (AMD EPYC).", "r²SCAN+U single point with independent-particle optics (40 atoms, 96 k-points, 48-point k-mesh for the optics, 300 bands, k·p interpolation between the k-points, spin-polarised): 2.5 min on 16 vCPUs (AMD EPYC).", "r²SCAN+U single point with independent-particle optics (40 atoms, 96 k-points, 1 k-point for the optics, 69 empty bands, spin-polarised): 61 s on 16 vCPUs (AMD EPYC).", "Together these used 72 vCPU-minutes."]}}